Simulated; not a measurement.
{"formula": "FeNiB2", "space_group": "Amm2", "property": "altermagnetism and spin splitting", "method": {"name": "r²SCAN", "program": "dft", "known_error": "Its classing of a given order agreed with a second analysis for all 137 antiferromagnets in our tests, so it is as sure as the calculated order and structure."}, "notes": ["The remaining notes are on the crystal's structure and ground state.", "r²SCAN can give a metal moments that are too large, or that the real one lacks, and can choose the wrong order."], "caution": "The crystal's structure or ground state is in some doubt; see the notes after the results.", "structure": {"cell": {"a": 2.964, "b": 2.92, "c": 7.361}, "sites": [["Fe", "2a", 0, 0, 0], ["Ni", "2b", 0.5, 0, 0.2866], ["B", "2a", 0, 0, 0.7138], ["B", "2b", 0.5, 0, 0.5736]], "relaxed_in": "r²SCAN", "starting_structure": "a calculated one from the Open Quantum Materials Database"}, "values": {"is_altermagnet": false, "largest_spin_moment_within_a_sphere_μB": 1.8}, "ground_state": {"method": "r²SCAN", "program": "dft", "energy_above_hull_meV_per_atom": 0, "magnetic_order": "antiferromagnetic"}, "notes_on_the_results": {"notes": ["In the calculated order, spins are opposed in half of the Fe–Fe pairs at 2.92 Å and in none at 2.96 Å. The real crystal's pattern can be another.", "It isn't an altermagnet, since a translation takes one spin's atoms to the other's, which makes the two spins' bands the same at every k-point. None of the orders that were searched is one.", "The remaining notes are on the crystal's structure and ground state.", "In its magnetic order, a distortion shifts atoms by up to 0.01 Å, which is averaged out in the structure that is given."]}}